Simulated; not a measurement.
{"formula": "VCr", "space_group": "Fd-3m", "property": "magnetic ground state among collinear orders", "method": {"name": "r²SCAN", "program": "dft", "known_error": "On metals of V to Ni other than oxides and halides in our tests, it told rightly whether a magnet has a net moment or is an antiferromagnet in 82 of 96, made strong magnets' net moments 14% too large on average, and gave moments to 13 of 22 that have no magnetic order. Its competing phases and elements may have used any of our builds. Put on one zero, their energies agreed within 0.13 meV per atom in nine of ten, but about one magnetic run in fifty ended in another state."}, "notes": ["The moments are spins alone, and a site's is that within a sphere whose radius is about 0.4 of its atom's shortest bond.", "r²SCAN puts the magnetic metals Cr, Fe and Co too low in energy beside many of their compounds, so one that has been made can seem unstable, most of all where that element is among its competing phases.", "Plain r²SCAN's moments in the antiferromagnetic metals that we tested were about right where the measured ones are large, but 1 to 2 μB too high where those are about 2 μB or less. Plain r²SCAN also gives moments, small or large, to many metals that have no magnetic order."], "caution": "Some of these results are doubtful; see the notes after them.", "structure": {"origin_choice": 2, "cell": {"a": 5.83}, "sites": [["V", "8a", 0.125, 0.125, 0.125], ["Cr", "8b", 0.375, 0.375, 0.375]], "relaxed_in": "r²SCAN", "starting_structure": "a calculated one from the Alexandria database"}, "values": {"magnetic_order": "antiferromagnetic", "kind_of_order_is_decided_in_this_method": false, "net_moment_μB_per_formula_unit": 0.0, "site_moments_μB": {"V": [0.57, -0.57], "Cr": [1.18, -1.18]}, "list_of_orders": [{"order": "the ground state's order (spins opposed in all of the V–V pairs at 2.51 Å and all of the Cr–Cr pairs at 2.51 Å)", "energy_meV_per_magnetic_atom": -1.8}, {"order": "spins opposed in 3/4 of the Cr–Cr pairs at 2.51 Å (0.1 μB on V and 0.3 μB on Cr)", "energy_meV_per_magnetic_atom": -0.3}, {"order": "no moments", "energy_meV_per_magnetic_atom": 0}]}, "ground_state": {"method": "r²SCAN", "program": "dft", "energy_above_hull_meV_per_atom": 81}, "notes_on_the_results": {"notes": ["By their coarse meshes of k-points, the list's energies can be several meV off.", "Another structure of this formula, one built by analogy with a form of VMn, in space group Pm-3m, lies 51 meV per atom below the crystal.", "The magnetic order is undecided, since the lowest states are too close to rank with confidence. The values are for one of them. Spins are opposed in all of the Cr–Cr pairs at 2.52 Å and in all of the Cr–V pairs at 2.52 Å. The spins form alternating (100) layers, 1.5 Å apart.", "This is the lowest state found from 19 collinear starts. The list's distances and energies, per V or Cr atom, are from rougher runs with fewer k-points, on the structure relaxed from parallel spins. With the two compared states relaxed and with the full k-points, this state lies 2.6 meV per V or Cr atom below the state without moments."]}}